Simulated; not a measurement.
{"formula": "Zr3Fe", "space_group": "Immm", "property": "relaxed structure and formation energy", "method": {"name": "r²SCAN", "program": "dft", "known_error": "On magnetic metals in our tests, it missed measured formation enthalpies by 0.08 eV per atom and volumes by 2% on average. Its competing phases and elements may have used any of our builds. Put on one zero, their energies agreed within 0.13 meV per atom in nine of ten, but about one magnetic run in fifty ended in another state."}, "notes": ["A learned potential took the relaxation's first steps, and DFT finished it. No distortion of lower symmetry was looked for, except any that an order of spins or orbitals brings, so the crystal may be unstable against one.", "The hull is built from a list of measured and predicted phases of these elements, in the same method. Most of those were relaxed by a learned potential and then loosely by DFT, which in a few left the potential's cell as it was.", "In our tests the cohesive energies of 22 transition metals missed by 0.4 eV per atom on average, and a compound carries its elements' errors in proportion.", "The states at the Fermi level are averaged over about 0.1 eV.", "A label such as Zr1 counts that element's sites, in the structure's order.", "The formation energy is relative to ω-Zr (lower in r²SCAN than its usual form) and ferromagnetic bcc Fe.", "r²SCAN puts the magnetic metals Cr, Fe and Co too low in energy beside many of their compounds, so one that has been made can seem unstable, most of all where that element is among its competing phases. In our tests, the formation energies of CoSb, Co₂P, Zr₂Co, HfCo₂, FeGe, FeSi and Cr₃Si lay about 0.1 to 0.2 eV per atom above measured ones, but those of Pt's alloys with Cr or Fe (CrPt₃, FePt, FePt₃ and Fe₃Pt) lay about as far below.", "r²SCAN can give a metal moments that are too large, or that the real one lacks, and can choose the wrong order."], "structure": {"cell": {"a": 3.334, "b": 4.864, "c": 9.847}, "sites": [["Zr", "2a", 0, 0, 0], ["Zr", "4j", 0.5, 0, 0.2905], ["Fe", "2c", 0.5, 0.5, 0]], "relaxed_in": "r²SCAN", "before_relaxation": {"source": "a guess, made by putting other elements into a known structure and scaling its cell", "space_group": "Immm", "cell": {"a": 3.29, "b": 4.836, "c": 9.7}, "sites": [["Zr", "2a", 0, 0, 0], ["Zr", "4j", 0.5, 0, 0.2779], ["Fe", "2c", 0.5, 0.5, 0]]}}, "values": {"formation_energy_eV_per_atom": 0.039, "energy_above_hull_meV_per_atom": 114, "cohesive_energy_eV_per_atom": 5.39, "band_gap_eV": 0.0, "states_at_fermi_level_per_eV_per_atom": 0.85, "unenhanced_sommerfeld_coefficient_mJ_per_K2_per_mol_of_atoms": 2.01, "density_g_per_cm3": 6.85, "volume_Å3_per_atom": 19.96, "magnetic_order": "antiferromagnetic", "kind_of_order_is_decided_in_this_method": true, "net_moment_μB_per_formula_unit": 0.0, "dimensions_of_bonding": 3, "is_polar": false, "nearest_neighbours_Å": {"Zr–Fe": 2.65}, "neighbours": {"Zr1": "4 Fe at 2.95 Å and 10 Zr (4 at 3.19, 4 at 3.31 and 2 at 3.33 Å)", "Zr2": "2 Fe at 2.65 Å (78° apart) and 10 Zr at 3.05 to 3.33 Å", "Fe": "8 Zr (4 at 2.65 and 4 at 2.95 Å)"}, "shortest_distances_of_other_pairs_Å": {"Fe–Fe": 3.33}, "lowest_mixture_of_other_formulas": [{"formula": "Zr", "share_of_atoms": 0.625}, {"formula": "ZrFe2", "space_group": "Fd-3m", "share_of_atoms": 0.375, "formation_energy_eV_per_atom": -0.199, "structure_is_from": "the Materials Project"}], "energy_above_that_mixture_meV_per_atom": 114}, "measured": ["Measured on Zr3Fe (Cmcm): volume 20.09 Å³/atom (diffraction)."], "notes_on_the_results": {"notes": ["Another structure of this formula, a measured one (COD 1527778) in space group Cmcm, lies 34 meV per atom below the crystal. That structure has a formation energy of 0.006 eV per atom and 20.2 Å³ per atom, and is listed with 8 atoms in its primitive cell. On its own mesh of k-points, that structure's gap is zero in r²SCAN."]}, "run_times": {"relaxation_and_ground_state": ["The learned potential PET-OMat, first guess at the structure, which DFT may not use (4 atoms): 8 s on 4 vCPUs (AMD EPYC).", "r²SCAN single point, 7 runs: from 9 s (4 atoms, 540 k-points, light settings) to 23 s (8 atoms, 270 k-points, spin-polarised, light settings) on 4 vCPUs (Intel Xeon), summing to 1.7 min.", "r²SCAN single point, 10 runs (spin-polarised): from 6 s (8 atoms, 256 k-points, light settings) to 48 s (16 atoms, 140 k-points, light settings) on 16 vCPUs, summing to 3.9 min.", "r²SCAN relaxation, 3 runs (spin-polarised, 5 steps): from 12 s (8 atoms, 240 k-points) to 32 s (4 atoms, 2,880 k-points) on 16 vCPUs (Intel Xeon), summing to 59 s.", "r²SCAN single point, 4 runs (4 atoms, spin-polarised, light settings): from 30 s (576 k-points) to 42 s (512 k-points) on 4 vCPUs (Intel Xeon), summing to 2.5 min.", "r²SCAN single point with band energies (8 atoms, 576 k-points, bands at 261 k-points, spin-polarised): 31 s on 16 vCPUs (Intel Xeon).", "Together these used 1.7 vCPU-hours."]}}